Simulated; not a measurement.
{"formula": "K2NaFeO3", "space_group": "Cmme", "property": "relaxed structure and formation energy", "method": {"name": "r²SCAN+U (U = 2.5 eV on Fe)", "program": "dft", "known_error": "On oxides and halides with a U in our tests, it missed measured formation enthalpies by 0.03 eV per atom and volumes by 1% on average. Its competing phases and elements may have used any of our builds. Put on one zero, their energies agreed within 0.13 meV per atom in nine of ten, but about one magnetic run in fifty ended in another state."}, "notes": ["A learned potential took the relaxation's first steps, and DFT finished it. No distortion of lower symmetry was looked for, except any that an order of spins or orbitals brings, so the crystal may be unstable against one.", "The hull is built from a list of measured and predicted phases of these elements, in the same method. Most of those were relaxed by a learned potential and then loosely by DFT, which in a few left the potential's cell as it was.", "The energies of the metals with a U, and of O₂, F₂ and Cl₂, each have a shift that is fitted to measured formation enthalpies.", "A label such as K1 counts that element's sites, in the structure's order.", "The formation energy is relative to bcc K, bcc Na, Fe's fitted energy and O₂'s fitted energy.", "Our list of phases has no other structure of this formula, so none was compared.", "Its gap is called direct or indirect in the zone of the magnetic cell, which is twice as large as the crystal's primitive cell and folds its bands.", "In our tests on oxides, the gap in r²SCAN with a U missed measured ones by 0.5 eV on average, and was about as often too wide as too narrow.", "r²SCAN+U can choose the wrong magnetic order, or give one to a crystal that really has none."], "structure": {"cell": {"a": 6.209, "b": 10.982, "c": 6.671}, "sites": [["K", "4a", 0.25, 0, 0], ["K", "4g", 0, 0.25, 0.3433], ["Na", "4b", 0.25, 0, 0.5], ["Fe", "4g", 0, 0.25, 0.8342], ["O", "4e", 0.25, 0.25, 0], ["O", "8m", 0, 0.1063, 0.6862]], "relaxed_in": "r²SCAN+U (U = 2.5 eV on Fe)", "before_relaxation": {"source": "a calculated one from the Materials Project", "space_group": "Cmme", "cell": {"a": 6.347, "b": 11.128, "c": 6.747}, "sites": [["K", "4a", 0.25, 0, 0], ["K", "4g", 0, 0.25, 0.3421], ["Na", "4b", 0.25, 0, 0.5], ["Fe", "4g", 0, 0.25, 0.8342], ["O", "4e", 0.25, 0.25, 0], ["O", "8m", 0, 0.1068, 0.6857]]}}, "values": {"formation_energy_eV_per_atom": -1.685, "energy_above_hull_meV_per_atom": 0, "band_gap_eV": 3.09, "gap_is_direct": false, "least_direct_gap_eV": 3.11, "density_g_per_cm3": 2.99, "volume_Å3_per_atom": 16.25, "magnetic_order": "antiferromagnetic", "kind_of_order_is_decided_in_this_method": true, "net_moment_μB_per_formula_unit": 0.0, "dimensions_of_bonding": 3, "is_polar": false, "nearest_neighbours_Å": {"Fe–O": 1.86, "Na–O": 2.31, "K–O": 2.75}, "neighbours": {"K1": "6 O (2 at 2.75 and 4 at 2.86 Å)", "K2": "4 O (2 at 2.77 and 2 at 2.78 Å) [KO₄, with angles of 68, 69 and 133°; 4 more O at 3.49 Å]", "Na": "4 O at 2.31 Å [NaO₄ tetrahedron, angles 95 to 119°]", "Fe": "4 O (2 at 1.86 and 2 at 1.91 Å) [FeO₄ tetrahedron, angles 108 to 116°]", "O1": "2 Fe at 1.91 Å (180° apart) and 4 K (2 at 2.75 and 2 at 2.77 Å)", "O2": "1 Fe at 1.86 Å, 2 Na at 2.31 Å and 3 K (1 at 2.78 and 2 at 2.86 Å)"}, "shortest_distances_of_other_pairs_Å": {"K–K": 3.1, "Na–Na": 3.1, "K–Fe": 3.27, "K–Na": 3.32, "Fe–Fe": 3.81, "Na–Fe": 3.86}, "lowest_mixture_of_other_formulas": [{"formula": "KNa2FeO3", "space_group": "Pnma", "share_of_atoms": 0.5, "formation_energy_eV_per_atom": -1.699, "structure_is_from": "the Materials Project"}, {"formula": "K3FeO3", "space_group": "Cmc2_1", "share_of_atoms": 0.5, "formation_energy_eV_per_atom": -1.651, "structure_is_by_analogy": true}], "energy_above_that_mixture_meV_per_atom": -10}, "notes_on_the_results": {"notes": ["Through its 4 O, Na shares edges with 2 Na, and corners with 4 Fe. Through its 4 O, Fe shares corners with 4 Na and 2 Fe (Fe–O–Fe 180°). That count leaves out K.", "The K₃FeO₃ in the mixture lies 10 meV per atom below a measured form, which is in space group C2/m (COD 1528828).", "The relaxed crystal is itself among the listed phases, one from the Materials Project, and the Materials Project or the COD lists a sample in its space group.", "Occupations of the d shells' natural orbitals, out of 1 for each spin, with U = 2.5 eV on Fe: Fe, majority 1.00 × 2, 0.99 × 3 and minority 0.24 × 2, 0.21, 0.15, 0.14."]}, "run_times": {"relaxation_and_ground_state": ["r²SCAN+U single point, 12 runs (spin-polarised): from 6 s (14 atoms, 36 k-points, light settings) to 26 s (28 atoms, 24 k-points, light settings) on 4 vCPUs, summing to 2.6 min.", "r²SCAN+U single point, 4 runs (spin-polarised): from 8 s (28 atoms, 18 k-points, light settings) to 18 s (14 atoms, 180 k-points) on 16 vCPUs, summing to 53 s.", "r²SCAN+U relaxation, 2 runs (spin-polarised): 11 s (14 atoms, 48 k-points, 5 steps) and 19 s (28 atoms, 24 k-points, 6 steps) on 16 vCPUs (AMD EPYC).", "r²SCAN+U single point (14 atoms, 36 k-points, light settings): 5 s on 4 vCPUs (AMD EPYC).", "r²SCAN+U single point with band energies, 2 runs (28 atoms, 96 k-points, spin-polarised): 13 s (bands at 17 k-points) and 32 s (bands at 59 k-points) on 16 vCPUs (AMD EPYC).", "Together these used 45 vCPU-minutes."]}}